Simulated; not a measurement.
{"formula": "MgHf2Zr3", "space_group": "P4/mmm", "property": "orbital make-up of the electronic states", "method": {"name": "r²SCAN, with Löwdin's projections of the states", "program": "our DFT code", "known_error": "In our tests on 61 crystals, our DFT code and VASP agreed within 0.05 eV on a centre and 1 point on a share nine times in ten, but another choice of orbitals often changes a share by 10 to 60% of itself, and typically moves a centre by 0.1 eV, or by 0.3 for an early metal's d and 0.7 for a metal's p."}, "notes": ["Our DFT code projects the states on free atoms' orbitals, made orthogonal by Löwdin's method, and our own script averages over energy, so counts and shares are approximate.", "A shell's centre is the mean energy of the middle 80% of its filled states, over all its element's atoms, and its marks are the means around their 10% and 90% points. Its count includes its share of the bonds, so a formally empty shell has one too.", "Energies are from the Fermi level, and states are counted down to −17 eV. A shell may have gaps between its marks, so its centre is a mean and needn't be a level. Weight in a distant band can pull a mark far out, and the centre too.", "Densities of states are of both spins, and are converged to about 5%, except beside narrow peaks and in dips. Those at the Fermi level are averaged over about 0.1 eV, so beside a steep edge they take in its tail.", "The rest of the states lies in shells that aren't named, such as most elements' outer s, or in no orbital, as between the atoms. Most metals' empty p shells aren't projected on, so their neighbours' counts and shares take in part of that weight.", "These states are calculated without spin–orbit coupling, which would split Hf 5d."], "structure": {"cell": {"a": 3.153, "c": 13.884}, "sites": [["Mg", "1a", 0, 0, 0], ["Hf", "2g", 0, 0, 0.3337], ["Zr", "1d", 0.5, 0.5, 0.5], ["Zr", "2h", 0.5, 0.5, 0.1761]], "relaxed_in": "r²SCAN", "starting_structure": "a calculated one from the Alexandria database"}, "values": {"filled_shells": {"Hf 5d": {"electrons_per_atom": 3.0, "centre_eV": -1.55, "lower_mark_eV": -2.9, "upper_mark_eV": -0.4}, "Zr 4d": {"electrons_per_atom": 3.2, "centre_eV": -1.38, "lower_mark_eV": -3.0, "upper_mark_eV": -0.3}}, "states_at_the_fermi_level_per_eV_per_atom": 1.05, "mean_states_per_eV_per_atom_in_ranges_from_the_fermi_level": {"−1.5 to 0 eV": 1.1, "−0.3 to 0 eV": 1.11, "0 to 0.3 eV": 1.01, "0 to 1.5 eV": 1.11}, "shares_at_the_fermi_level_percent": {"Zr 4d": 54, "Hf 5d": 22, "the rest": 24}, "states_at_the_fermi_level_per_eV_per_atom_of_its_element": {"Hf 5d": 0.69, "Zr 4d": 1.13}}, "ground_state": {"method": "r²SCAN", "program": "our DFT code", "energy_above_hull_meV_per_atom": 51, "magnetic_order": "none"}, "notes_on_the_results": {"notes": ["Within 1.5 eV of the Fermi level the density of states, per eV and atom and averaged over about 0.1 eV, is highest (1.33) at +1.40 eV. Within 1.5 eV of the Fermi level it is lowest (0.92) at −0.60 eV."]}, "run_times": {"this_property": ["Our DFT code, r²SCAN single point with density of states (6 atoms, 363 k-points, 2,205-point k-mesh for the density of states): 34 s on 4 vCPUs (AMD EPYC)."]}}